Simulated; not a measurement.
{"formula": "Sc2CuB6", "space_group": "Pbam", "property": "Bader charges", "method": {"name": "r²SCAN, with Bader's analysis of the density", "program": "our DFT code", "known_error": "In our tests on over 100 crystals, our DFT code's and VASP's mean charges of an element differed by 0.01 e in the median, and by about 0.3 e at most, in perchlorates, where our DFT code's match a calculation with all the electrons."}, "notes": ["Sites are numbered by element in the order of the structure's list, and are given only where an element's atoms differ by 0.05 e or more.", "A Bader charge is not an oxidation state: in a salt it's usually smaller, and in an alloy it also counts how the atoms share the space.", "Our own script averages the atoms' charges, and gives any maximum of the density on a bond between two like atoms of a non-metal or metalloid to those atoms.", "Electrons between the atoms, as in an electride, count as an atom's unless the density has a maximum there."], "values": {"mean_charges_e": {"Sc": 1.66, "Cu": 0.26, "B": -0.6}, "charges_of_unlike_sites_e": {"Sc1": 1.62, "Sc2": 1.7, "B1": -0.58, "B2": -0.49, "B3": -0.74, "B4": -0.59, "B5": -0.56, "B6": -0.62}, "mean_basin_volumes_Å3": {"Sc": 9.3, "Cu": 10.3, "B": 9.3}}, "structure": {"cell": {"a": 8.857, "b": 11.179, "c": 3.417}, "sites": [["Sc", "4g", 0.056, 0.13, 0], ["Sc", "4g", 0.1767, 0.4146, 0], ["Cu", "4g", 0.1412, 0.6789, 0], ["B", "4h", 0.0185, 0.2886, 0.5], ["B", "4h", 0.0521, 0.5639, 0.5], ["B", "4h", 0.1029, 0.9726, 0.5], ["B", "4h", 0.1337, 0.82, 0.5], ["B", "4h", 0.2029, 0.2396, 0.5], ["B", "4h", 0.2482, 0.0794, 0.5]], "relaxed_in": "r²SCAN", "starting_structure": "a calculated one from the Open Quantum Materials Database"}, "ground_state": {"method": "r²SCAN", "program": "our DFT code", "energy_above_hull_meV_per_atom": 8, "magnetic_order": "none"}, "run_times": {"this_property": ["Our DFT code, r²SCAN single point with Bader charges (36 atoms, 264 k-points): 24 s on 16 vCPUs (AMD EPYC)."]}}